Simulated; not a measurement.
{"formula": "FeAl2S4", "space_group": "I-42m", "property": "band gap", "method": {"name": "HSE06, without phonons or spin–orbit coupling", "program": "dft", "known_error": "In our tests on 44 magnetic insulators of 3d metals, HSE06 missed the measured gap, mostly an edge of absorption, by 0.7 eV on average, and was usually too wide."}, "notes": ["Whether the gap is direct is judged in the zone of the magnetic cell, which is twice as large as the crystal's primitive cell and folds its bands.", "HSE06 can open a false gap in a magnetic chalcogenide, pnictide or intermetallic compound of V, Cr, Fe, Co or Ni that is really a metal, or make a real gap far too wide: in one of our tests three times the measured one.", "Excitations within a partly filled d shell can absorb light far below this gap.", "The remaining notes are on the crystal's structure and ground state.", "r²SCAN can choose the wrong magnetic order, or give one to a crystal that really has none."], "values": {"band_gap_eV": 3.32, "gap_type": "indirect", "least_direct_gap_eV": 3.44}, "structure": {"cell": {"a": 5.166, "c": 10.981}, "sites": [["Fe", "2a", 0, 0, 0], ["Al", "4d", 0, 0.5, 0.25], ["S", "8i", 0.245, 0.245, 0.3726]], "relaxed_in": "r²SCAN", "starting_structure": "a calculated one from the Alexandria database"}, "ground_state": {"method": "r²SCAN", "program": "dft", "energy_above_hull_meV_per_atom": 0, "band_gap_eV": 1.07, "magnetic_order": "antiferromagnetic"}, "run_times": {"this_property": ["HSE06 single point with band energies (14 atoms, 30 k-points, bands at 5 k-points, spin-polarised): 21 s on 16 vCPUs (AMD EPYC)."]}}